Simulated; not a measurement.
{"formula": "CoPtTe4", "space_group": "C2/m", "property": "orbital make-up of the electronic states", "method": {"name": "r²SCAN+rVV10, with Löwdin's projections of the states", "program": "our DFT code", "known_error": "In our tests on 61 crystals, our DFT code and VASP agreed within 0.05 eV on a centre and 1 point on a share nine times in ten, but another choice of orbitals often changes a share by 10 to 60% of itself, and typically moves a centre by 0.1 eV, or by 0.3 for an early metal's d and 0.7 for a metal's p."}, "notes": ["Our DFT code projects the states on free atoms' orbitals, made orthogonal by Löwdin's method, and our own script averages over energy, so counts and shares are approximate.", "A shell's centre is the mean energy of the middle 80% of its filled states, over all its element's atoms, and its marks are the means around their 10% and 90% points. Its count includes its share of the bonds, so a formally empty shell has one too.", "Energies are from the Fermi level, and states are counted down to −12 eV, or −17 for Te 5s and Te 5p. A shell may have gaps between its marks, so its centre is a mean and needn't be a level. Weight in a distant band can pull a mark far out, and the centre too.", "Densities of states are of both spins, and are converged to about 5%, except beside narrow peaks and in dips. Those at the Fermi level are averaged over about 0.1 eV, so beside a steep edge they take in its tail.", "The rest of the states lies in shells that aren't named, such as most elements' outer s, or in no orbital, as between the atoms. Most metals' empty p shells aren't projected on, so their neighbours' counts and shares take in part of that weight.", "These states are calculated without spin–orbit coupling, which would split Pt 5d and Te 5p."], "structure": {"cell": {"a": 12.658, "b": 3.914, "c": 6.809, "beta": 122.32}, "sites": [["Co", "2a", 0, 0, 0], ["Pt", "2d", 0, 0.5, 0.5], ["Te", "4i", 0.1242, 0, 0.8054], ["Te", "4i", 0.3778, 0, 0.7248]], "relaxed_in": "r²SCAN+rVV10", "starting_structure": "a calculated one, made by putting other elements into a structure from the Materials Project or the Crystallography Open Database and relaxing it with the learned potential PET-OMat"}, "values": {"filled_shells": {"Co 3d": {"electrons_per_atom": 8.0, "centre_eV": -1.65, "lower_mark_eV": -3.4, "upper_mark_eV": -0.7}, "Pt 5d": {"electrons_per_atom": 8.9, "centre_eV": -4.1, "lower_mark_eV": -5.9, "upper_mark_eV": -2.2}, "Te 5s": {"electrons_per_atom": 1.9, "centre_eV": -11.65, "lower_mark_eV": -13.1, "upper_mark_eV": -7.0}, "Te 5p": {"electrons_per_atom": 4.1, "centre_eV": -3.48, "lower_mark_eV": -6.2, "upper_mark_eV": -0.8}}, "states_at_the_fermi_level_per_eV_per_atom": 0.28, "mean_states_per_eV_per_atom_in_ranges_from_the_fermi_level": {"−1.5 to 0 eV": 0.9, "−0.3 to 0 eV": 0.35, "0 to 0.3 eV": 0.23, "0 to 1.5 eV": 0.43}, "shares_at_the_fermi_level_percent": {"Te 5p": 72, "Co 3d": 16, "Pt 5d": 5, "Te 5s": 2, "the rest": 5}, "states_at_the_fermi_level_per_eV_per_atom_of_its_element": {"Co 3d": 0.26, "Pt 5d": 0.083, "Te 5s": 0.009, "Te 5p": 0.3}}, "ground_state": {"method": "r²SCAN+rVV10", "program": "our DFT code", "energy_above_hull_meV_per_atom": 9, "magnetic_order": "none"}, "notes_on_the_results": {"notes": ["Within 1.5 eV of the Fermi level the density of states, per eV and atom and averaged over about 0.1 eV, is highest (1.38) at −1.30 eV. Within 1.5 eV of the Fermi level it is lowest (0.17) at +0.40 eV."]}, "run_times": {"this_property": ["Our DFT code, r²SCAN+rVV10 single point with density of states (6 atoms, 11×11×11 k-mesh, 19×19×19 k-mesh for the density of states): 77 s on 16 vCPUs (AMD EPYC)."]}}